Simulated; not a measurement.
{"formula": "Sr2ZnBiP", "space_group": "P2_1/m", "property": "point defect", "of": {"defect": "Dy on Sr's site", "site": ["Sr", "2e", 0.2259, 0.25, 0.9733]}, "method": {"name": "r²SCAN+rVV10 supercell at one k-point, searched from several starting structures in PBEsol, corrected for its size, and set against HSE06's band edges, with the 4f electrons of Dy held in the core, as many as Dy³⁺ has", "program": "VASP 6.6.1, with our DFT code for the band edges and the permittivity, and pydefect 0.10.1 for the correction", "known_error": "This sort of defect wasn't checked systematically, but donors' levels deeper than 0.1 eV were 0.4 eV from measured ones on average, and anion vacancies' 0.6 eV; any level at which the 4f shell of Dy gains or loses an electron is missing, and so is any charge that needs one; formation energies were 0.5 eV off for Schottky and Frenkel pairs, nearly all in halides, and a like calculation of neutral oxygen vacancies was 0.8 eV off."}, "notes": ["Charges from +1 to −1 were calculated, in a supercell of 50 atoms whose images lie 11.2 Å apart. There, at one mean-value k-point, away from Γ, VASP relaxed eleven defect structures with PBEsol, and then, with r²SCAN+rVV10, the best at each charge that the defect held. A relaxation stops, often at its first step in the second functional, once it is predicted to gain under 4 meV more in the first or 8 meV in the second, and that gain is counted. One that runs out of steps may have up to 50 meV left. The size correction (after Kumagai and Oba) uses a static permittivity of 13 to 20 by axis. Of two sites it is on the one that is lowest at a charge of +1, by 0.34 eV in PBEsol. Its other charges were started only there, and on another site its levels may differ.", "Only the nearest neighbours are listed, so longer bonds may be left out.", "The remaining notes are on the crystal's structure and ground state.", "Without spin–orbit coupling, the gap in r²SCAN+rVV10 of a compound of Pb, Bi or Po can be far wider than the real one, as it is in PbTe and Bi₂Te₃.", "With spin–orbit coupling a gap in r²SCAN+rVV10 is usually too narrow, so it needn't be nearer the real one than the gap without."], "caution": "Some of these results are doubtful; see the notes after them.", "structure": {"cell": {"a": 7.585, "b": 4.484, "c": 9.378, "beta": 106.74}, "sites": [["Sr", "2e", 0.1946, 0.25, 0.3932], ["Sr", "2e", 0.2259, 0.25, 0.9733], ["Zn", "2e", 0.5191, 0.25, 0.74], ["Bi", "2e", 0.6938, 0.25, 0.3014], ["P", "2e", 0.8286, 0.25, 0.8235]], "relaxed_in": "r²SCAN+rVV10", "starting_structure": "a calculated one from the Alexandria database"}, "values": {"host_band_gap_eV": 0.84, "stable_charges": [1, 0], "transition_levels": [{"charges": "+1/0", "above_valence_band_eV": 0.67, "below_conduction_band_eV": 0.17}], "formation_energy_with_fermi_level_at_valence_band_top_eV": {"+1": 0.79, "0": 1.45}, "formation_energy_with_fermi_level_in_mid_gap_eV": 1.21, "growth_for_these_energies": {"favours_the_defect": "most", "chemical_potentials_from_elements_at_0_K_eV": {"Dy": -2.57, "Sr": -1.53}, "in_equilibrium_with": ["solid Sr₄Zn₅₁ from the Materials Project", "solid Sr₂ZnP₂ from Alexandria", "solid SrZn₂P₂ from the Materials Project", "solid DyP from the Materials Project"]}, "unpaired_electrons_outside_4f_shells": {"+1": 0, "0": 1}}, "ground_state": {"method": "r²SCAN+rVV10", "program": "our DFT code", "energy_above_hull_meV_per_atom": 3, "magnetic_order": "none"}, "notes_on_the_results": {"notes": ["Aligned by the mean electrostatic potential, HSE06's valence-band top lies 0.18 eV below r²SCAN+rVV10's, and its conduction-band bottom 0.12 eV above r²SCAN+rVV10's, whose gap is 0.54 eV with the supercell's settings. These values leave out spin–orbit coupling, which narrows the ground state's gap by 0.14 eV. Unless it is said below, a deep level stays put while those edges move, so its depth changes by that edge's shift.", "At a charge of 0 the electron has a wide orbital made of the band's own states, so that electron's energy is counted from the conduction-band bottom, and moves with it from r²SCAN to HSE06.", "At a charge of +1, it has 3 P at 2.66 to 2.78 Å, 3 Bi at 3.54 to 4.13 Å and 1 Zn at 3.61 Å, where Sr had 3 P at 2.94 to 3.05 Å, 1 Zn at 3.54 Å and 3 Bi at 3.60 to 3.97 Å. At a charge of 0, with one unpaired electron, it has 3 P at 2.67 to 2.79 Å, 1 Zn at 3.52 Å and 3 Bi at 3.54 to 4.14 Å, where Sr had 3 P at 2.94 to 3.05 Å, 1 Zn at 3.54 Å and 3 Bi at 3.60 to 3.97 Å.", "These energies put the crystal 3 meV per atom above its competing phases of other formulas, which is within the functional's error, so it is taken as level with them, which narrows the chemical potentials' range or fixes them.", "The following capture's numbers are only for information, and aren't settled, since a carrier has a wide orbital, which so small a cell confines. At a charge of 0 the defect can capture a hole from the valence-band top, which frees 0.67 eV. The atoms then move, by 1.9 amu^½ Å in mass-weighted distance, and give 0.09 eV to phonons, so the emission peaks at 0.57 eV. Of that relaxation, 0.05 eV is the correction for the cell's size, mostly for the ions' polarisation beyond it. The motion and its forces are only those within the cell. They relax too little within the cell for the phonons' energy to be told from noise, but by a classical estimate the band is 0.16 eV wide at half its height at 300 K. As it came, that energy is 14 meV, for a Huang–Rhys factor of 6.5, which is only for information. The two states' parabolas cross 0.88 eV up, which is the classical barrier to capture without light. Any error in HSE06's gap passes into these energies.", "The 4f electrons of Dy are held in the core, so any band edge, level or trapping that they would bring is left out. At a charge of −1 the extra electrons spread widely from each of the search's usual starting structures that settled in PBEsol, whose conduction band lies too low. So four distorted starting structures were relaxed again at a k-point where that band lies 0.33 eV higher. None gave a settled structure with those electrons localised in the gap. A DX centre isn't ruled out.", "With the Fermi level at the valence-band top, the formation energy is 2.31 eV at a charge of −1. By these runs that charge is never stable, and in a larger cell the defect may not keep it."]}, "run_times": {"this_property": ["Our DFT code, r²SCAN single point, 2 runs (10 atoms): 10 s (36 k-points) and 22 s (120 k-points) on 4 vCPUs (AMD EPYC).", "Our DFT code, r²SCAN single point with band energies (10 atoms, 72 k-points, bands at 134 k-points): 13 s on 16 vCPUs (AMD EPYC).", "Our DFT code, r²SCAN single point with band energies, 2 runs (10 atoms, 72 k-points): 16 s (bands at 16 k-points) and 16 s (bands at 15 k-points) on 4 vCPUs (AMD EPYC).", "Our DFT code, HSE06 single point with band energies (10 atoms, 50 k-points, bands at 1 k-point): 1.7 min on 16 vCPUs (AMD EPYC).", "Our DFT code, r²SCAN single point with band energies (10 atoms, 72 k-points, bands at 4 k-points): 19 s on 4 vCPUs (Intel Xeon).", "Our DFT code, r²SCAN DFPT Γ-point phonons, permittivity and Born charges with their ground state (10 atoms, 120 k-points, further k-points of its own for the field's response): 1.9 min on 16 vCPUs (AMD EPYC).", "pydefect, finite-size charge corrections, 13 runs: 2 s each on 4 vCPUs (Intel Xeon), summing to 26 s.", "Its runs, timed or not, include those on the perfect crystal, and any on an element, but not those behind its hull of competing phases."]}}